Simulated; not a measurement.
{"formula": "TiNb3C2As2", "space_group": "P3m1", "property": "plasma frequency and Fermi velocity", "method": {"name": "r²SCAN", "program": "The DFT code and BoltzTraP2 26.3.1", "known_error": "In our tests on 28 metals, its plasma frequencies missed the measured ones by 13% in the median and were mostly too high, most of all in the magnets Fe and FeSn, at 1.7 and 2.6 times the measured."}, "notes": ["BoltzTraP2 interpolated the bands from 216 irreducible k-points. The sums over the Fermi surface are at 300 K, without spin–orbit coupling. The plasma frequency is Drude's, unscreened. All electrons are taken to have one mean free path λ, which isn't calculated. Correlations that make electrons heavier are left out."], "values": {"plasma_frequency_eV": 3.98, "rms_fermi_velocity_1e5_m_per_s": 5.73, "resistivity_times_mean_free_path_1e-16_ohm_m2": 18.5, "lowest_plasma_frequency_eV": 3.81, "highest_plasma_frequency_eV": 4.3, "resistivity_times_mean_free_path_along_best_axis_1e-16_ohm_m2": 16.0, "resistivity_times_mean_free_path_along_worst_axis_1e-16_ohm_m2": 19.9}, "structure": {"cell": {"a": 3.31, "c": 11.867}, "sites": [["Ti", "1a", 0, 0, 0], ["Nb", "1a", 0, 0, 0.3067], ["Nb", "1b", "1/3", "2/3", 0.4991], ["Nb", "1b", "1/3", "2/3", 0.8115], ["C", "1c", "2/3", "1/3", 0.4032], ["C", "1c", "2/3", "1/3", 0.9099], ["As", "1a", 0, 0, 0.6558], ["As", "1b", "1/3", "2/3", 0.1515]], "relaxed_in": "r²SCAN", "starting_structure": "a calculated one from the Open Quantum Materials Database"}, "ground_state": {"method": "r²SCAN", "program": "dft", "energy_above_hull_meV_per_atom": 6, "magnetic_order": "none"}, "notes_on_the_results": {"notes": ["The plasma frequency is 3.81 eV in the ab plane and 4.30 along c, with a root mean square of 3.98. On their own k-mesh, these sums have 0.26 states per eV and atom at the Fermi level.", "The resistivity times λ is 19.9 × 10⁻¹⁶ Ω m² in the ab plane and 16.0 along c, with a harmonic mean of 18.5."]}, "run_times": {"this_property": ["r²SCAN single point with band energies (8 atoms, 576 k-points, bands at 88 k-points): 18 s on 4 vCPUs (AMD EPYC).", "r²SCAN single point with band energies, 2 runs (8 atoms, 576 k-points): 10 s (bands at 216 k-points) and 15 s (bands at 320 k-points) on 16 vCPUs (AMD EPYC).", "BoltzTraP2, band interpolation and Boltzmann transport, 2 runs (8 atoms, 5 bands): 4 s (216 irreducible k-points) and 5 s (88 irreducible k-points) on 4 vCPUs (AMD EPYC).", "Together these used 8.5 vCPU-minutes."]}}